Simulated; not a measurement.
{"formula": "SrAgAu4", "space_group": "F-43m", "property": "Bader charges", "method": {"name": "r²SCAN, with Bader's analysis of the density", "program": "our DFT code", "known_error": "In our tests on over 100 crystals, our DFT code's and VASP's mean charges of an element differed by 0.01 e in the median, and by about 0.3 e at most, in perchlorates, where our DFT code's match a calculation with all the electrons."}, "notes": ["A Bader charge is not an oxidation state: in a salt it's usually smaller, and in an alloy it also counts how the atoms share the space.", "Our own script averages the atoms' charges, and gives any maximum of the density on a bond between two like atoms of a non-metal or metalloid to those atoms.", "Electrons between the atoms, as in an electride, count as an atom's unless the density has a maximum there.", "The values leave out spin–orbit coupling."], "structure": {"cell": {"a": 7.907}, "sites": [["Sr", "4a", 0, 0, 0], ["Ag", "4c", 0.25, 0.25, 0.25], ["Au", "16e", 0.6244, 0.6244, 0.6244]], "relaxed_in": "r²SCAN", "starting_structure": "a calculated one from the Alexandria database"}, "values": {"mean_charges_e": {"Sr": 1.45, "Ag": 0.01, "Au": -0.36}, "mean_basin_volumes_Å3": {"Sr": 17.1, "Ag": 21.5, "Au": 21.2}}, "ground_state": {"method": "r²SCAN", "program": "our DFT code", "energy_above_hull_meV_per_atom": 21, "magnetic_order": "none"}, "run_times": {"this_property": ["Our DFT code, r²SCAN single point with Bader charges (6 atoms, 9×9×9 k-mesh): 12 s on 4 vCPUs (AMD EPYC)."]}}